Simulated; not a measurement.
{"formula": "Rb4Ce3PaS8", "space_group": "R-3m", "property": "band gap", "method": {"name": "HSE06, without phonons or spin–orbit coupling", "program": "dft", "known_error": "In our tests HSE06 left no gap in two magnets that are measured to have one of about 1 eV or more."}, "notes": ["The calculation keeps the crystal's symmetry, so it could miss a gap that needs orbitals or charges to order, or atoms to pair.", "The remaining notes are on the crystal's structure and ground state.", "Few compounds of Pa have been made, so a missing competing phase is likelier than usual.", "r²SCAN leaves the 4f electron of trivalent Ce at the Fermi level, which can make an insulator a metal. A partly filled 4f shell has several states in r²SCAN, and a calculation can end in one that is up to 0.1 eV per atom above the lowest.", "A partly filled 5f shell has several states in r²SCAN, and a calculation can end in one that is up to 0.1 eV per atom above the lowest, with another gap and another ranking of the magnetic orders.", "r²SCAN puts the filled 5f levels of protactinium too high and the empty ones too low, which can close a gap, and then makes its magnetic order unreliable.", "r²SCAN+rVV10 can give a metal moments that are too large, or that the real one lacks, and can choose the wrong order."], "caution": "The crystal's structure or ground state is in some doubt; see the notes after the results.", "structure": {"cell": {"a": 8.416, "c": 22.834}, "sites": [["Rb", "3a", 0, 0, 0], ["Rb", "9e", 0.5, 0, 0], ["Ce", "9d", 0.5, 0, 0.5], ["Pa", "3b", 0, 0, 0.5], ["S", "6c", 0, 0, 0.2339], ["S", "18h", 0.1617, 0.8383, 0.5663]], "relaxed_in": "r²SCAN+rVV10", "starting_structure": "a calculated one from the Alexandria database"}, "values": {"band_gap_eV": 0.0}, "ground_state": {"method": "r²SCAN+rVV10", "program": "dft", "energy_above_hull_meV_per_atom": 23, "band_gap_eV": 0.0, "band_gap_with_spin_orbit_eV": 0.0, "magnetic_order": "ferromagnetic"}, "notes_on_the_results": {"notes": ["It isn't counted as a half-metal in HSE06: the minority spin has a gap of 3.53 eV, but the Fermi level lies at or beyond its upper edge.", "The remaining notes are on the crystal's structure and ground state.", "The ground state's moments on protactinium are the spins alone, without the orbital moments that spin–orbit coupling brings. The real moments on protactinium, and their order, may be quite different, or they may vanish."]}, "run_times": {"this_property": ["HSE06 single point with band energies, with its SCF unconverged, 2 runs (16 atoms, 36 k-points, bands at 6 k-points, spin-polarised): 2.4 to 2.9 min each on 32 vCPUs (Intel Xeon).", "PBEsol+U single point, with its SCF unconverged, 2 runs (16 atoms, 9 k-points, spin-polarised): 6.8 to 8.8 min each on 4 vCPUs (Intel Xeon).", "PBEsol+U single point (16 atoms, 9 k-points, spin-polarised): 2.7 min on 16 vCPUs (Intel Xeon).", "PBEsol+U single point, 2 runs (16 atoms, 9 k-points, spin-polarised): 31 to 74 s each on 4 vCPUs (Intel Xeon).", "PBEsol+U search for the lowest filling of the orbitals (16 atoms, 9 k-points, spin-polarised, light settings): 6.9 min on 4 vCPUs (Intel Xeon).", "HSE06 single point with band energies (16 atoms, 36 k-points, bands at 6 k-points, spin-polarised): 6.3 min on 32 vCPUs (Intel Xeon).", "Together these used 8.5 vCPU-hours."]}}